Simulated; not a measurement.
{"formula": "Ti3SnO8", "space_group": "Immm", "property": "electronic permittivity and Born charges", "method": {"name": "HSE06 perturbation theory, with the ions held, on the structure from r²SCAN", "program": "dft", "known_error": "In our tests of HSE06 on 19 crystals without moments, the electronic permittivity was typically 2% from the measured one, and at worst 35% too low."}, "notes": ["Those differ slightly, which adds to the error of any difference between the runs, and can by itself fail a check.", "The indices and the reflectance, at normal incidence, hold well below the gap and above the vibrations, and the polarisability is by Clausius and Mossotti's relation. A single permittivity is a mean over directions, and the single index and the reflectance follow from the mean electronic permittivity. The principal indices are listed lowest first, and the birefringence is their spread.", "Tensors have x along a and y in the plane of a and b, and a Born tensor is that of the atom at its site's listed position, with a row for each direction of the field. An element's sites are numbered in the structure's order.", "The values leave out spin–orbit coupling.", "The remaining notes are on the crystal's structure and ground state.", "Another structure of this formula, one from Alexandria in space group P2, lies 14 meV per atom below the crystal.", "The gap in r²SCAN is typically 20 to 30% too narrow, by our tests."], "caution": "Some of these results are doubtful; see the notes after them.", "structure": {"cell": {"a": 6.032, "b": 6.565, "c": 6.568}, "sites": [["Ti", "2a", 0, 0, 0], ["Ti", "4f", 0.2513, 0.5, 0], ["Sn", "2b", 0, 0.5, 0.5], ["O", "4i", 0, 0, 0.3072], ["O", "4j", 0.5, 0, 0.3105], ["O", "8n", 0.2384, 0.1997, 0]], "relaxed_in": "r²SCAN", "starting_structure": "an ordered model of a disordered alloy, made by putting other elements into a structure from the Materials Project or the Crystallography Open Database and relaxing it with the learned potential PET-OMat"}, "values": {"electronic_permittivity": 5.42, "refractive_index": 2.33, "principal_refractive_indices": [2.22, 2.316, 2.443], "birefringence": 0.223, "reflectance_below_the_gap": 0.159, "electronic_polarisability_Å3_per_formula_unit": 18.5, "electronic_permittivity_tensor": [[5.97, 0, 0], [0, 5.36, 0], [0, 0, 4.93]], "born_charges_e": [{"site": "Ti1", "mean": 6.37, "tensor": [[6.31, 0, 0], [0, 6.29, 0], [0, 0, 6.51]]}, {"site": "Ti2", "mean": 6.1, "tensor": [[7.24, 0, 0], [0, 6.62, 0], [0, 0, 4.45]]}, {"site": "Sn", "mean": 4.74, "tensor": [[5.09, 0, 0], [0, 3.89, 0], [0, 0, 5.25]]}, {"site": "O1", "mean": -3.13, "tensor": [[-3.69, 0, 0], [0, -1.35, 0], [0, 0, -4.36]]}, {"site": "O2", "mean": -2.72, "tensor": [[-3.53, 0, 0], [0, -1.34, 0], [0, 0, -3.3]]}, {"site": "O3", "mean": -2.9, "tensor": [[-2.86, -0.68, 0], [-0.78, -4.51, 0], [0, 0, -1.33]]}]}, "ground_state": {"method": "r²SCAN", "program": "dft", "energy_above_hull_meV_per_atom": 37, "magnetic_order": "none"}, "notes_on_the_results": {"notes": ["The field's k-mesh was a little too coarse. So HSE06's response is corrected by two thirds of the change that r²SCAN shows from that mesh to a converged one, since HSE06's electronic permittivity changed by about that share in our tests. Uncorrected, the mean electronic permittivity is 5.35.", "The structure's stability wasn't tested in HSE06. In r²SCAN a vibration at Γ is imaginary, at 58i cm⁻¹."]}, "run_times": {"this_property": ["HSE06 single point (12 atoms, 32 k-points): 9 s on 16 vCPUs (AMD EPYC).", "HSE06 DFPT permittivity and Born charges with their ground state (12 atoms, 32 k-points): 4.7 min on 16 vCPUs (AMD EPYC).", "r²SCAN DFPT permittivity and Born charges with their ground state (12 atoms, 32 k-points): 99 s on 4 vCPUs (AMD EPYC).", "r²SCAN DFPT permittivity and Born charges with their ground state (12 atoms, 108 k-points, 108-point k-mesh for the density and further k-points of its own for the field's response): 10 s on 16 vCPUs (AMD EPYC).", "Together these used 86 vCPU-minutes."]}}